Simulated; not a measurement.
{"formula": "DyCo3Ga2", "space_group": "P6/mmm", "property": "electric field gradients and quadrupole couplings", "method": {"name": "r²SCAN", "program": "our DFT code", "known_error": "In our tests on 74 crystals, none a known magnet or with a U, 83 quadrupole couplings lay typically 10% from the measured ones, but small ones can be far off, and in four salts with nearly degenerate d orbitals Fe's Mössbauer splittings were mostly 1.6 to 3 times too large."}, "notes": ["The gradients are for atoms at rest. Vzz is the tensor's principal value of largest size. A coupling is the size of eQVzz/h, for the isotope's tabulated quadrupole moment Q (Stone, IAEA, INDC(NDS)-0833, 2021). A site's number counts its element's sites in the structure's order.", "The gradients are those of the magnetic state, whose order, uneven filling of the orbitals or slight distortion can give a site a gradient or an asymmetry that the structure's symmetry forbids. Where it makes a site's atoms differ, the largest is given. An NQR line leaves out the hyperfine field of that order, which would split it.", "In our tests on five metals of lanthanides with 4f in the core, each relaxed in both codes, our DFT code's and VASP's gradients at atoms other than the lanthanide and Pt differed by up to a quarter, and small ones and their asymmetries by more.", "Any hyperfine field from the 4f moments of Dy is left out.", "The remaining notes are on the crystal's structure and ground state.", "Dy is calculated as trivalent, with its 4f electrons held in the core, so their moment and levels are left out. Its PAW file is pslibrary's, regenerated with an added f projector that was set by agreement with VASP.", "r²SCAN puts the magnetic metals Cr, Fe and Co too low in energy beside many of their compounds, so one that has been made can seem unstable, most of all where that element is among its competing phases.", "r²SCAN can give a metal moments that are too large, or that the real one lacks, and can choose the wrong order."], "caution": "Some of these results are doubtful; see the notes after them.", "values": {"sites": {"Dy1": {"Vzz_1e21_V_per_m2": null}, "Dy2": {"Vzz_1e21_V_per_m2": null}, "Co1": {"Vzz_1e21_V_per_m2": -1.87, "asymmetry": 0.83, "isotope": "59Co", "quadrupole_coupling_size_MHz": 19.0, "highest_NQR_line_MHz": 3.76}, "Co2": {"Vzz_1e21_V_per_m2": -1.07, "asymmetry": 0.32, "isotope": "59Co", "quadrupole_coupling_size_MHz": 10.9, "highest_NQR_line_MHz": 2.3}, "Ga": {"Vzz_1e21_V_per_m2": -9.84, "asymmetry": 0.81, "Vzz_axis": "along c", "isotope": "69Ga", "quadrupole_coupling_size_MHz": 40.7, "highest_NQR_line_MHz": 22.5}}}, "structure": {"cell": {"a": 8.756, "c": 3.985}, "sites": [["Dy", "1a", 0, 0, 0], ["Dy", "2d", "1/3", "2/3", 0.5], ["Co", "3f", 0.5, 0, 0], ["Co", "6l", 0.1853, 0.3706, 0], ["Ga", "6k", 0.3075, 0, 0.5]], "relaxed_in": "r²SCAN", "starting_structure": "a calculated one from the Materials Project"}, "ground_state": {"method": "r²SCAN", "program": "our DFT code", "energy_above_hull_meV_per_atom": 59, "magnetic_order_without_4f_moments": "antiferromagnetic"}, "notes_on_the_results": {"notes": ["In 10²¹ V/m², Vzz comes out as +24.5 (asymmetry 0.00) at Dy1 and −7.37 (asymmetry 0.00) at Dy2. That isn't given as a value, since the 4f electrons are frozen as a round shell, which leaves out their own gradient.", "By Löwdin's projections, Ga's p orbital along the axis of Vzz holds 1.01 electrons, and the two across it 0.79 each on average. These counts move charge from anions to cations, so they compare only between sites with like neighbours, and to about 0.03 electron. In our tests such counts followed large changes of a gradient, but not always those of about 10%.", "At Co1 and Co2, a coarser mesh of k-points may change the gradient by up to a quarter, or by 0.04 × 10²¹ V/m² where it is small.", "Where the asymmetry is near 1, Vzz's sign and axis say little.", "The remaining notes are on the crystal's structure and ground state.", "Another structure of this formula, one built by analogy with a form of TbCo₃Ga₂, in space group P-62m, lies 18 meV per atom below the crystal."]}, "run_times": {"this_property": ["Our DFT code, r²SCAN single point with electric field gradients, 2 runs (36 atoms, spin-polarised): 51 s (150 k-points) and 99 s (252 k-points) on 16 vCPUs (AMD EPYC).", "Our DFT code, r²SCAN single point (36 atoms, 252 k-points, spin-polarised): 1.9 min on 16 vCPUs (AMD EPYC).", "Together these used 70 vCPU-minutes."]}}